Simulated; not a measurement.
{"formula": "Hf6PtAl2", "space_group": "P-62m", "property": "surface energy and work function", "of": {"face": "(0 0 0 1)", "terminations": ["Hf3Al2, with Hf3Pt at 1.67 Å beneath it as cut", "Hf3Pt, with Hf3Al2 at 1.67 Å beneath it as cut"]}, "method": {"name": "r²SCAN on a slab", "program": "dft", "known_error": "In our r²SCAN tests, work functions were 0.2 eV too low on average and up to 0.7 (37 faces of 16 crystals), and five elements' mean surface energies within 21% of measurement; compounds' are untested."}, "notes": ["The surface stress is rough: in our test on one face of a metal, it went from 0.8 to 1.9 N/m with the mesh and the thickness.", "The cut breaks 27.6 Hf–Hf (3.13 to 3.34 Å), 11.0 Hf–Al (2.94 Å) and 5.5 Hf–Pt (2.69 Å) bonds per nm², for the two new faces together.", "The slab's two sides differ, so its energy and stress are their means, and any pair of numbers is in the order of the terminations.", "The slab is bare and stoichiometric. A learned potential (PET-OMat) chose its cut and starting positions, from which r²SCAN relaxed it, with its middle held. A reconstruction may have been missed, and no other thickness was tried.", "The values leave out spin–orbit coupling."], "values": {"mean_surface_energy_J_per_m2": 2.07, "work_function_eV": [3.32, 3.56], "mean_tensile_surface_stress_averaged_over_directions_N_per_m": 2.0, "outer_atoms_move_out_from_slab_middle_A": [{"Hf": -0.12, "Al": -0.23}, {"Hf": -0.21, "Pt": 0.01}]}, "structure": {"cell": {"a": 7.919, "c": 3.34}, "sites": [["Hf", "3f", 0.3988, 0, 0], ["Hf", "3g", 0.7331, 0, 0.5], ["Pt", "1a", 0, 0, 0], ["Al", "2d", "1/3", "2/3", 0.5]], "relaxed_in": "r²SCAN", "starting_structure": "a calculated one from the Materials Project", "slab": {"atoms": 36, "thickness_A": 13.4, "surface_cell": {"a": 7.92, "b": 7.92, "gamma": 120.0}}}, "ground_state": {"method": "r²SCAN", "program": "dft", "energy_above_hull_meV_per_atom": 0, "magnetic_order": "none"}, "run_times": {"this_property": ["The learned potential PET-OMat, first guess at the structure, which DFT may not use (9 atoms): 10 s on 4 vCPUs (AMD EPYC).", "The learned potential PET-OMat, screening and relaxations of candidate slabs, 4 runs (at most 112 atoms): from 33 s (1 face) to 3.0 min (8 faces) on 16 vCPUs, summing to 5.4 min.", "r²SCAN relaxation in a fixed cell, 2 runs (cell with vacuum, 5 steps): 2.2 min (36 atoms, 25 k-points) and 4.7 min (18 atoms, 55 k-points) on 4 vCPUs (Intel Xeon).", "r²SCAN relaxation in a fixed cell, 2 runs (33 k-points, cell with vacuum, 6 steps): 43 s (27 atoms) and 1.8 min (36 atoms) on 16 vCPUs (AMD EPYC).", "r²SCAN single point, 3 runs: from 48 s (9 atoms, 980 k-points) to 1.7 min (18 atoms, 119 k-points, cell with vacuum) on 4 vCPUs, summing to 3.7 min.", "r²SCAN single point, 3 runs: from 80 s (36 atoms, 68 k-points, cell with vacuum) to 2.8 min (27 atoms, 68 k-points, cell with vacuum) on 16 vCPUs, summing to 5.5 min.", "r²SCAN single point, 3 runs: from 1.8 min (9 atoms, 1,156 k-points) to 3.1 min (27 atoms, 68 k-points, cell with vacuum) on 4 vCPUs, summing to 7.5 min.", "r²SCAN relaxation in a fixed cell (27 atoms, 33 k-points, cell with vacuum, 5 steps): 3.9 min on 4 vCPUs (Intel Xeon Platinum 8175M).", "Together these used 5.1 vCPU-hours.", "These runs were for 5 cuts of its faces together."]}}